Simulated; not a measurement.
{"formula": "CsBiP2S6", "space_group": "P2_1", "property": "effective masses", "method": {"name": "r²SCAN+rVV10 without spin–orbit coupling or phonons, as the bare bands' conductivity masses, averaged over each edge's carriers at 300 K", "program": "The DFT code and BoltzTraP2 26.3.1"}, "notes": ["A carrier's mass is the harmonic mean over directions.", "The distance to the next band is the least at one k-point, among the states within 0.1 eV of the edge.", "Spin–orbit coupling on its heavy atoms can change the masses markedly.", "Coordinates of k are in the reciprocal axes of the conventional cell.", "The remaining notes are on the crystal's structure and ground state.", "Without spin–orbit coupling, the gap in r²SCAN+rVV10 of a compound of Pb, Bi or Po can be far wider than the real one, as it is in PbTe and Bi₂Te₃.", "With spin–orbit coupling a gap in r²SCAN+rVV10 is usually too narrow, so it needn't be nearer the real one than the gap without."], "caution": "Some of these results are doubtful; see the notes after them.", "values": {"electron_mass_mₑ": 6.0, "electron_masses_by_direction_mₑ": {"along b": 2.7, "normal to the bc plane": 10, "along c": 39}, "electron_density_of_states_mass_mₑ": 8.8, "effective_density_of_conduction_states_at_300_K_per_cm3": 6.6e+20, "conduction_bottom_at": "near k = (0.32, 0, 0.41)", "distance_to_the_next_conduction_band_eV": 0.03, "hole_mass_mₑ": 3.9, "hole_masses_by_direction_mₑ": {"at 17° from the normal to the ab plane": 2.3, "along b": 5.5, "at 17° from a": 6.2}, "hole_density_of_states_mass_mₑ": 5.1, "effective_density_of_valence_states_at_300_K_per_cm3": 2.9e+20, "valence_top_at": "zone-boundary point k = (0.5, 0, 0)", "distance_to_the_next_valence_band_eV": 0.0}, "structure": {"cell": {"a": 6.805, "b": 7.374, "c": 10.517, "beta": 94.54}, "sites": [["Cs", "2a", 0.2311, 0, 0.0069], ["Bi", "2a", 0.2801, 0.7768, 0.4846], ["P", "2a", 0.1791, 0.3084, 0.336], ["P", "2a", 0.2709, 0.544, 0.219], ["S", "2a", 0.0622, 0.7315, 0.2519], ["S", "2a", 0.0814, 0.7165, 0.7379], ["S", "2a", 0.1569, 0.4239, 0.5133], ["S", "2a", 0.2816, 0.4758, 0.0384], ["S", "2a", 0.404, 0.1234, 0.3377], ["S", "2a", 0.472, 0.1275, 0.6823]], "relaxed_in": "r²SCAN+rVV10", "starting_structure": "a guess, made by putting other elements into another crystal's structure, and relaxing or resizing it with learned potentials"}, "ground_state": {"method": "r²SCAN+rVV10", "program": "dft", "energy_above_hull_meV_per_atom": 0, "magnetic_order": "none"}, "notes_on_the_results": {"notes": ["The conduction band comes within 0.02 eV of its bottom at the zone-boundary point k = (0.5, 0, 0) too.", "HSE06 puts a band edge in another valley, so the masses may differ from these."], "on_the_method": {"known_error": "We have no test on bands as narrow as its electrons' and holes', whose masses depend strongly on the functional, and whose real carriers often hop as small polarons."}}, "run_times": {"this_property": ["r²SCAN+rVV10 single point with band energies, 6 runs (20 atoms, 24 k-points): from 13 s (bands at 33 k-points) to 3.2 min (bands at 320 k-points) on 16 vCPUs (Intel Xeon), summing to 6.9 min.", "r²SCAN+rVV10 single point with band energies (20 atoms, 24 k-points, bands at 1 k-point): 26 s on 4 vCPUs (Intel Xeon).", "BoltzTraP2, band interpolation and Boltzmann transport (20 atoms, 11 bands, 502 irreducible k-points): 12 s on 4 vCPUs (AMD EPYC).", "Together these used 1.9 vCPU-hours."]}}